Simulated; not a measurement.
{"formula": "PdSnAs2", "space_group": "C2/m", "property": "orbital make-up of the electronic states", "method": {"name": "r²SCAN, with Löwdin's projections of the states", "program": "our DFT code", "known_error": "In our tests on 61 crystals, our DFT code and VASP agreed within 0.05 eV on a centre and 1 point on a share nine times in ten, but another choice of orbitals often changes a share by 10 to 60% of itself, and typically moves a centre by 0.1 eV, or by 0.3 for an early metal's d and 0.7 for a metal's p."}, "notes": ["Our DFT code projects the states on free atoms' orbitals, made orthogonal by Löwdin's method, and our own script averages over energy, so counts and shares are approximate.", "A shell's centre is the mean energy of the middle 80% of its filled states, over all its element's atoms, and its marks are the means around their 10% and 90% points. Its count includes its share of the bonds, so a formally empty shell has one too.", "Energies are from the Fermi level, and states are counted down to −12 eV, or −17 for Sn 5s, Sn 5p, As 4s and As 4p. A shell may have gaps between its marks, so its centre is a mean and needn't be a level. Weight in a distant band can pull a mark far out, and the centre too.", "Densities of states are of both spins, and are converged to about 5%, except beside narrow peaks and in dips. Those at the Fermi level are averaged over about 0.1 eV, so beside a steep edge they take in its tail.", "The rest of the states lies in shells that aren't named, such as most elements' outer s, or in no orbital, as between the atoms. Most metals' empty p shells aren't projected on, so their neighbours' counts and shares take in part of that weight.", "These states are calculated without spin–orbit coupling, which would split Sn 5p."], "structure": {"cell": {"a": 11.522, "b": 3.631, "c": 4.178, "beta": 108.08}, "sites": [["Pd", "2a", 0, 0, 0], ["Sn", "2d", 0, 0.5, 0.5], ["As", "4i", 0.2273, 0, 0.1702]], "relaxed_in": "r²SCAN", "starting_structure": "a calculated one from the Alexandria database"}, "values": {"filled_shells": {"Pd 4d": {"electrons_per_atom": 9.2, "centre_eV": -3.5, "lower_mark_eV": -5.1, "upper_mark_eV": -2.0}, "Sn 5s": {"electrons_per_atom": 1.6, "centre_eV": -6.91, "lower_mark_eV": -9.1, "upper_mark_eV": -1.5}, "Sn 5p": {"electrons_per_atom": 2.2, "centre_eV": -3.37, "lower_mark_eV": -7.7, "upper_mark_eV": -0.8}, "As 4s": {"electrons_per_atom": 1.7, "centre_eV": -10.81, "lower_mark_eV": -13.8, "upper_mark_eV": -4.8}, "As 4p": {"electrons_per_atom": 3.3, "centre_eV": -3.49, "lower_mark_eV": -8.5, "upper_mark_eV": -1.0}}, "states_at_the_fermi_level_per_eV_per_atom": 0.29, "mean_states_per_eV_per_atom_in_ranges_from_the_fermi_level": {"−1.5 to 0 eV": 0.41, "−0.3 to 0 eV": 0.29, "0 to 0.3 eV": 0.28, "0 to 1.5 eV": 0.3}, "shares_at_the_fermi_level_percent": {"As 4p": 46, "Sn 5p": 26, "Pd 4d": 12, "Sn 5s": 7, "As 4s": 4, "the rest": 6}, "states_at_the_fermi_level_per_eV_per_atom_of_its_element": {"Pd 4d": 0.14, "Sn 5s": 0.083, "Sn 5p": 0.3, "As 4s": 0.025, "As 4p": 0.27}}, "ground_state": {"method": "r²SCAN", "program": "our DFT code", "energy_above_hull_meV_per_atom": 62, "magnetic_order": "none"}, "notes_on_the_results": {"notes": ["Within 1.5 eV of the Fermi level the density of states, per eV and atom and averaged over about 0.1 eV, is highest (0.60) at the lower end of that range. Within 1.5 eV of the Fermi level it is lowest (0.22) at +0.55 eV."]}, "run_times": {"this_property": ["Our DFT code, r²SCAN single point with density of states (4 atoms, 900 k-points, 6,137-point k-mesh for the density of states): 27 s on 16 vCPUs (AMD EPYC)."]}}